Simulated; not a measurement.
{"formula": "AgAlTeSe", "space_group": "Cc", "property": "band gap", "method": {"name": "HSE06, without phonons or spin–orbit coupling, but for the values that name the coupling", "program": "dft", "known_error": "In our tests on 80 compounds of Cu or Ag, HSE06 missed the measured gap by 0.35 eV on average, and was usually too narrow."}, "notes": ["The change that spin–orbit coupling makes to the gap is from HSE06 made self-consistent with it."], "structure": {"cell": {"a": 8.705, "b": 8.71, "c": 7.09, "beta": 126.13}, "sites": [["Ag", "4a", 0, 0.1357, 0], ["Al", "4a", 0.023, 0.3859, 0.4986], ["Te", "4a", 0.1528, 0.1362, 0.7495], ["Se", "4a", 0.1247, 0.3927, 0.2487]], "relaxed_in": "r²SCAN+rVV10", "starting_structure": "a calculated one from the Open Quantum Materials Database"}, "values": {"band_gap_eV": 2.14, "gap_type": "direct", "valence_top_at": "Γ", "conduction_bottom_at": "Γ", "least_direct_gap_eV": 2.14, "band_gap_with_spin_orbit_eV": 2.04, "least_direct_gap_with_spin_orbit_eV": 2.04}, "ground_state": {"method": "r²SCAN+rVV10", "program": "dft", "energy_above_hull_meV_per_atom": 25, "band_gap_eV": 1.67, "band_gap_with_spin_orbit_eV": 1.59, "magnetic_order": "none"}, "run_times": {"this_property": ["HSE06 single point with band energies (8 atoms, 48 k-points, bands at 5 k-points): 28 s on 16 vCPUs (AMD EPYC).", "HSE06 single point (8 atoms, 16 k-points): 9 s on 16 vCPUs (AMD EPYC).", "HSE06+SOC single point (8 atoms, 16 k-points): 38 s on 16 vCPUs (AMD EPYC).", "Together these used 20 vCPU-minutes."]}}